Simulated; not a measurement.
{"formula": "LaYCoCu", "space_group": "Amm2", "property": "relaxed structure and formation energy", "method": {"name": "r²SCAN", "program": "dft", "known_error": "On magnetic metals in our tests, it missed measured formation enthalpies by 0.08 eV per atom and volumes by 2% on average. Its competing phases and elements may have used any of our builds. Put on one zero, their energies agreed within 0.13 meV per atom in nine of ten, but about one magnetic run in fifty ended in another state."}, "notes": ["A learned potential took the relaxation's first steps, and DFT finished it. No distortion of lower symmetry was looked for, except any that an order of spins or orbitals brings, so the crystal may be unstable against one.", "The hull is built from a list of measured and predicted phases of these elements, in the same method. Most of those were relaxed by a learned potential and then loosely by DFT, which in a few left the potential's cell as it was.", "In our tests the cohesive energies of 22 transition metals missed by 0.4 eV per atom on average, and a compound carries its elements' errors in proportion.", "The states at the Fermi level are averaged over about 0.1 eV.", "Our list of phases has no other structure of this formula, so none was compared.", "r²SCAN puts the magnetic metals Cr, Fe and Co too low in energy beside many of their compounds, so one that has been made can seem unstable, most of all where that element is among its competing phases. In our tests, the formation energies of CoSb, Co₂P, Zr₂Co, HfCo₂, FeGe, FeSi and Cr₃Si lay about 0.1 to 0.2 eV per atom above measured ones, but those of Pt's alloys with Cr or Fe (CrPt₃, FePt, FePt₃ and Fe₃Pt) lay about as far below.", "r²SCAN can give a metal moments that are too large, or that the real one lacks, and can choose the wrong order."], "structure": {"cell": {"a": 4.461, "b": 3.806, "c": 10.642}, "sites": [["La", "2a", 0, 0, 0], ["Y", "2b", 0.5, 0, 0.2762], ["Co", "2b", 0.5, 0, 0.5752], ["Cu", "2a", 0, 0, 0.7101]], "relaxed_in": "r²SCAN", "before_relaxation": {"source": "a calculated one from the Alexandria database", "space_group": "Amm2", "cell": {"a": 4.238, "b": 3.873, "c": 10.775}, "sites": [["La", "2a", 0, 0, 0], ["Y", "2b", 0.5, 0, 0.2742], ["Co", "2b", 0.5, 0, 0.5682], ["Cu", "2a", 0, 0, 0.7088]]}}, "values": {"formation_energy_eV_per_atom": -0.06, "energy_above_hull_meV_per_atom": 100, "cohesive_energy_eV_per_atom": 4.23, "band_gap_eV": 0.0, "states_at_fermi_level_per_eV_per_atom": 0.61, "unenhanced_sommerfeld_coefficient_mJ_per_K2_per_mol_of_atoms": 1.44, "density_g_per_cm3": 6.44, "volume_Å3_per_atom": 22.59, "magnetic_order": "ferromagnetic", "kind_of_order_is_decided_in_this_method": true, "net_moment_μB_per_formula_unit": 0.45, "dimensions_of_bonding": 3, "is_polar": true, "nearest_neighbours_Å": {"Co–Cu": 2.65, "Y–Co": 2.86, "La–Cu": 2.94}, "neighbours": {"La": "3 Cu (2 at 2.94 and 1 at 3.09 Å), 4 Co at 3.04 Å, 6 Y (2 at 3.69 and 4 at 3.78 Å) and 2 La at 3.81 Å", "Y": "3 Co (2 at 2.86 and 1 at 3.18 Å), 4 Cu at 3.02 Å and 6 La (2 at 3.69 and 4 at 3.78 Å)", "Co": "2 Cu at 2.65 Å, 3 Y (2 at 2.86 and 1 at 3.18 Å) and 4 La at 3.04 Å", "Cu": "2 Co at 2.65 Å (114° apart), 3 La (2 at 2.94 and 1 at 3.09 Å) and 4 Y at 3.02 Å"}, "shortest_distances_of_other_pairs_Å": {"Y–Y": 3.81, "Co–Co": 3.81, "Cu–Cu": 3.81}, "lowest_mixture_of_other_formulas": [{"formula": "YCu", "space_group": "Pnma", "share_of_atoms": 0.345, "formation_energy_eV_per_atom": -0.242, "structure_is_from": "the Materials Project"}, {"formula": "Y3Co8", "space_group": "Im-3m", "share_of_atoms": 0.284, "formation_energy_eV_per_atom": -0.14, "structure_is_by_analogy": true}, {"formula": "La4Co", "space_group": "I4_1/amd", "share_of_atoms": 0.215, "formation_energy_eV_per_atom": -0.05, "structure_is_from": "Alexandria"}, {"formula": "LaCu", "space_group": "Pnma", "share_of_atoms": 0.155, "formation_energy_eV_per_atom": -0.162, "structure_is_from": "the Materials Project"}], "energy_above_that_mixture_meV_per_atom": 100}, "notes_on_the_results": {"notes": ["The formation energy is relative to double hcp La, hcp Y (ferromagnetic in r²SCAN, unlike the real metal; the moments lower that metal by about 40 meV per Y atom), ferromagnetic fcc Co (lower in r²SCAN than its usual form) and fcc Cu."]}, "run_times": {"relaxation_and_ground_state": ["The learned potential PET-OMat, first guess at the structure, which DFT may not use (4 atoms): 9 s on 4 vCPUs (AMD EPYC).", "r²SCAN single point, 9 runs: from 9 s (4 atoms, 120 k-points, spin-polarised) to 45 s (8 atoms, 240 k-points, spin-polarised, light settings) on 4 vCPUs (AMD EPYC), summing to 3.9 min.", "r²SCAN single point, 5 runs (spin-polarised): from 16 s (8 atoms, 240 k-points, light settings) to 2.8 min (16 atoms, 640 k-points) on 16 vCPUs (AMD EPYC), summing to 4.9 min.", "r²SCAN relaxation, 5 runs (spin-polarised): from 15 s (4 atoms, 420 k-points, 4 steps) to 63 s (16 atoms, 120 k-points, 5 steps) on 16 vCPUs (AMD EPYC), summing to 3.6 min.", "r²SCAN single point with band energies (4 atoms, 2,560 k-points, bands at 418 k-points, spin-polarised): 43 s on 16 vCPUs (AMD EPYC).", "Together these used 2.7 vCPU-hours."]}}